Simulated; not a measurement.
{"formula": "Na2Ti3O7", "space_group": "P2_1/m", "property": "the electronic and static permittivities, Born charges and optical vibrations at Γ", "method": {"name": "the dielectric response, starting from the crystal as relaxed in B3LYP", "program": "our DFT code", "run_in": "B3LYP", "as_run": ["Our DFT code calculated the response to a field and the vibrations at Γ by perturbation theory in B3LYP, for the relaxed crystal. The force constants come from a coarser k-mesh than usual, and are corrected by the change that r²SCAN shows between the two."], "by_quantity": ["birefringence: B3LYP, of the electrons alone, at long wavelengths; in size", "refractive index: B3LYP, of the electrons alone, at long wavelengths"], "in_general": "Perturbation theory gives the electronic permittivity and, except in most magnets, the Born charges. Where it can't take the ground state's functional, another stands in. Harmonic vibrations give the ions' part. Against measurements, r²SCAN's electronic permittivity was typically 5% off (HSE06's 2%), at worst 31% high or 66% low, and the top frequency 3%. Across 120 crystals, r²SCAN's static permittivity was typically 4% off below 20, and 21% above. Our DFT code gives the electrons' response and force constants. A repeat uses VASP. Our own scripts take slopes where runs give only forces or Berry phases, impose symmetry and sum rules, find the modes, and apply Gonze and Lee's formulas."}, "notes": ["Our DFT code calculated the response to a field and the vibrations at Γ by perturbation theory in B3LYP, for the relaxed crystal. The force constants come from a coarser k-mesh than usual, and are corrected by the change that r²SCAN shows between the two."], "values": {"electronic_permittivity": 3.87, "static_permittivity": 33.5, "refractive_index": 1.966, "birefringence": 0.225, "lowest_optical_vibration_at_Γ_in_cm⁻¹": 53, "highest_vibration_at_Γ_without_the_longitudinal_shift_in_cm⁻¹": 914, "highest_vibration_at_Γ_with_the_longitudinal_shift_in_cm⁻¹": 955}, "structure": {"cell": {"a": 8.632, "b": 3.79, "c": 9.239, "beta": 101.77}, "sites": [["Na", "2e", 0.0003, 0.25, 0.1551], ["Na", "2e", 0.1807, 0.25, 0.5992], ["Ti", "2e", 0.533, 0.25, 0.2798], ["Ti", "2e", 0.6475, 0.25, 0.9841], ["Ti", "2e", 0.7476, 0.25, 0.6724], ["O", "2e", 0.3083, 0.25, 0.3201], ["O", "2e", 0.4162, 0.25, 0.0453], ["O", "2e", 0.5137, 0.25, 0.7519], ["O", "2e", 0.6555, 0.25, 0.4584], ["O", "2e", 0.7183, 0.25, 0.1845], ["O", "2e", 0.8223, 0.25, 0.9079], ["O", "2e", 0.9422, 0.25, 0.6576]], "relaxed_in": "B3LYP", "starting_structure": "a measured one from the Crystallography Open Database"}, "notes_on_the_results": {"notes": ["Electronic permittivity ε∞, with the ions held: 4.00 along b, and from 3.36 to 4.24 in the plane of a and c, with a mean of 3.87. Well below the gap and above the vibrations, the mean gives a refractive index of 1.966, and the birefringence is 0.225.", "Born charges in e, as means over directions, with their range over an element's sites: Na +1.19 to +1.21, Ti +4.50 to +4.99, O −2.67 to −1.96.", "Static permittivity, with the ions free and the cell held: 22.9 along b, and from 9.78 to 67.7 in the plane of a and c, with a mean of 33.5. Of the 29.6 that the ions add to the mean, 11.5 comes from the vibration at 53 cm⁻¹ (kinetic energy 86% Na and 10% O), 3.60 from that at 179 cm⁻¹ (53% Na, 26% O and 21% Ti) and 3.45 from that at 213 cm⁻¹ (41% Na, 32% O and 27% Ti). The polar vibrations' mean frequency, weighted by what each adds and taken over inverse squares, is 81 cm⁻¹.", "Optical vibrations at Γ, without the longitudinal shift, run from 53 to 914 cm⁻¹, and number 69. The lowest one's kinetic energy is 86% Na and 10% O, and the highest one's 81% O and 19% Ti. With the field that a long polar wave brings, the highest frequency in any direction is 955 cm⁻¹."]}, "run_times": {"this_calculation": ["Our DFT code, B3LYP DFPT Γ-point phonons with their ground state (24 atoms, 12 k-points): 38 min on 16 vCPUs (AMD EPYC).", "Our DFT code, r²SCAN DFPT Γ-point phonons with their ground state, 2 runs (24 atoms): 4.5 min (12 k-points) and 6.9 min (36 k-points) on 16 vCPUs (AMD EPYC).", "Our DFT code, B3LYP single point (24 atoms, 12 k-points): 44 s on 16 vCPUs (AMD EPYC).", "Our DFT code, B3LYP DFPT permittivity and Born charges with their ground state (24 atoms, 12 k-points): 8.4 min on 16 vCPUs (Intel Xeon).", "Together these used 16 vCPU-hours."]}}